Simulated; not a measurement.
{"formula": "FrNb(PO4)2", "space_group": "C2/m", "property": "spin–orbit splittings at the band edges", "method": {"name": "r²SCAN with spin–orbit coupling", "program": "dft", "known_error": "In our tests on 11 semiconductors with no atom heavier than tellurium, r²SCAN's split-off energies were typically 5% under the measured ones (in Carrier and Wei, arXiv:cond-mat/0403409), while its gaps are usually too narrow, and its spin splittings have had only one test against measurement (Sakano et al., arXiv:1205.3005)."}, "notes": ["The bands, and so the gap, were made self-consistent with spin–orbit coupling, with no atom moved.", "The crystal has an inversion, which with time reversal keeps every level twofold, so no band's spins are split.", "Coordinates of k are in the reciprocal axes of the conventional cell.", "The remaining notes are on the crystal's structure and ground state.", "Nearly all the compounds of Fr from which the hull is built are copies of like elements' compounds, so a missing competing phase is likelier than usual.", "In a wide-gap oxide of Ti, V, Nb, Ta, Mo or W, the gap in r²SCAN is typically 0 to 15% below the measured edge of absorption, by our tests."], "structure": {"cell": {"a": 8.768, "b": 5.263, "c": 9.067, "beta": 93.38}, "sites": [["Fr", "2a", 0, 0, 0], ["Nb", "2c", 0, 0, 0.5], ["P", "4i", 0.356, 0, 0.688], ["O", "4i", 0.2101, 0, 0.5809], ["O", "4i", 0.3227, 0, 0.846], ["O", "8j", 0.0498, 0.2641, 0.3558]], "relaxed_in": "r²SCAN", "starting_structure": "a guess, made by putting other elements into another crystal's structure, with its cell estimated from like compounds, by learned potentials and a fit to DFT's volumes"}, "values": {"r²SCAN_gap_without_the_coupling_eV": 3.15, "r²SCAN_gap_with_the_coupling_eV": 3.13, "valence_top_at": "zone-boundary point k = (1, 0, −0.5)", "conduction_bottom_at": "Γ", "valence_spin_splitting_meV": 0, "valence_spin_splitting_coefficient_α_eV_Å": 0, "conduction_spin_splitting_meV": 0, "conduction_spin_splitting_coefficient_α_eV_Å": 0}, "ground_state": {"method": "r²SCAN", "program": "dft", "energy_above_hull_meV_per_atom": 0, "magnetic_order": "none"}, "notes_on_the_results": {"notes": ["Without the coupling, neither edge is a threefold level that lies clear of the other bands, so no split-off energy is given."]}, "run_times": {"this_property": ["r²SCAN+SOC single point with band energies (12 atoms, 50 k-points, with a search for the band edges over many further k-points): 2.1 min on 16 vCPUs (Intel Xeon)."]}}